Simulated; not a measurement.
{"subject": "Diffusion of one O adatom on Co(10-10)", "series": ["Adatoms on Co(10-10), in which the adatom changes", "O adatoms on metals' hcp (10-10) faces, in which the substrate's metal changes"], "substrate": "The cell has Co₆₄ and one adatom, in 10.06 × 8.18 Å at 90°, and is 23.1 Å high. It was cut from the hcp crystal (a = 2.516 Å in RPBE, and r²SCAN+rVV10's c/a of 1.626), with close-packed rows along x, and its lowest 24 atoms are held. In RPBE the slab's moments of over 0.3 μB are all parallel. The clean slab was relaxed in each semilocal method, also from one random shake, which found nothing lower by over 0.02 eV. No other reconstruction was tried, whatever the real face does.", "method": {"RPBE": "Plane-wave PAW in the DFT code, with a cutoff of 510 eV (the middle of a smooth one), 3 × 4 k-points shifted off Γ, Gaussian smearing of 0.15 eV extrapolated to zero, and a dipole correction. Spin is collinear, with a free moment. Each site and saddle is converged to 0.03 eV/Å on DFT's own forces, and each saddle's DFT curvature along its path is negative or nearly zero, unless a doubt says otherwise. Forces had an SCF tolerance of 1e-6 eV an atom, which is looser than the default. Each energy had the default, and the program's search for lower electronic states. In a magnetic slab that search keeps the order of the slab's moments.", "r²SCAN+rVV10": "Converged in the same way at its own lattice constant (-2.1%), with a cutoff of 570 eV. Its points began at RPBE's, and it had no search of its own for other sites or paths.", "search": "The learned potential PET-MAD-S v1.6.0, corrected to this case's 15 RPBE points, proposed the structures. From 8 unlike places it found 2 sites and traced 4 paths between sites. Exchange with the surface's atoms isn't covered. Every energy here is DFT's, but which sites a saddle joins, and the stability of each point in other directions, rest on that corrected potential.", "left_out": "The energies have no zero-point or thermal part, and no spin–orbit coupling. The cell is neutral, and the surface has no defects but those named."}, "known_errors": ["Against 87 measured barriers on flat faces, mostly of metals, r²SCAN+rVV10's median error is 26% (0.08 eV), more often too high than too low, which misses our mark of 20%. Between cases that share an adatom or a substrate and differ by over 0.1 eV, it has the right order in 169 of 186 pairs, with a mean error of 47% of the mean difference. The measurements have errors too, and those of different laboratories sometimes differ severalfold. On the 67 that all three have, the median errors are 25% in r²SCAN+rVV10, 26% in PBEsol and 19% in RPBE.", "Against 26 measured adsorption energies of metal atoms, nearly all on metals, r²SCAN+rVV10's median error is 26% (0.53 eV; always guessing the measured median gives 15%), and it binds too strongly in 21. That misses our mark of 10%.", "A harder search from other starts, begun on another potential, was made for 24 random cases of this sort. It changed none of 31 barriers by over 0.03 eV, and 2 more had a value in only one of the searches. Rearranged structures are only met by chance, and it met one over 0.1 eV below the usual search's lowest in 1 of those cases. In one its lowest site was 1.6 eV (20%) higher.", "In 15 random cases on flat metals, two more layers with a finer k-mesh and more vacuum changed barriers by a mean of 0.01 eV (2% of their mean size) and at most 0.03 eV, and adsorption energies by a mean of 0.04 eV (1% or less of their mean size) and at most 0.14 eV. In 1 case the larger cell gave no barrier. In one more the two cells' lowest sites were unlike structures, 2.8 eV apart.", "In 11 random cases on flat metals, a wider cell changed barriers by a mean of 0.01 eV (3% of their mean size) and at most 0.07 eV, and adsorption energies by a mean of 0.04 eV (1% of their mean size) and at most 0.11 eV. In one more the two cells' lowest sites were unlike structures, 1.1 eV apart."], "meanings": "An adsorption energy is from the clean slab and the free atom, and is negative where the atom binds. A barrier for hopping is the highest saddle on the lowest route that was found from the adatom's lowest site to a copy of it, less that site's energy. A structure counts as rearranged, and not as a site, if an atom of the slab has left its place, or if the adatom lies over 2 Å below where it would touch the slab from above (by covalent radii).", "energies_eV": {"barrier for hopping, in the easiest direction": {"RPBE": 0.573, "r²SCAN+rVV10": 0.567}, "adsorption energy": {"RPBE": -5.325, "r²SCAN+rVV10": -5.775}}, "rates_per_second": {"about": "At 25, 100, 250 and 400 °C, for crossing one copy of that saddle from the site that its barrier counts from, by transition-state theory with no tunnelling or recrossing. Every method takes RPBE's prefactors, which treat the adatom alone, on a held slab, as a quantum harmonic oscillator. The prefactors haven't been checked against measurements, and an error of 0.1 eV in a barrier changes a rate 49-fold at 25 °C and 5.6-fold at 400 °C.", "hopping, in the easiest direction": {"prefactor": "8.6e12, 8.4e12, 8.3e12, 8.2e12 (from vibrations of 9.0, 10.8 and 14.5 THz at the site, and 11.7 and 14.8 THz across the saddle)", "RPBE": "1.8e3, 1.5e5, 2.5e7, 4.2e8", "r²SCAN+rVV10": "2.2e3, 1.9e5, 2.9e7, 4.7e8"}}, "routes_in_RPBE": {"barrier for hopping, in the easiest direction": "Routes of this height span the whole plane. On the corrected potential one of them has 2 moves, of 1.7 and 1.7 Å, and advances by (2.5, 0.0) Å."}, "sites_and_saddles_in_RPBE": {"lowest site": {"place": "0.9 Å from a short bridge, on a row", "nearest_neighbours_A": "2 Co at 1.86, 1 Co at 1.93", "height_over_the_clean_slab's_outermost_atom_A": 1.01, "most_displaced_atom_of_the_slab": "Co, by 0.11 Å", "adatom's_Bader_charge_e": -0.97, "adatom's_Hirshfeld_moment_muB_along_the_top_layer's": 0.2, "change_in_the_work_function_eV": 0.19, "atoms_around_the_adatom_A": "O 0.00 0.00 0.00; Co -1.31 -0.93 -0.93; Co 1.31 -0.93 -0.93; Co 0.00 1.18 -1.53; Co 0.00 -0.91 -3.08; Co 2.55 1.16 -1.67; Co -2.55 1.16 -1.67; Co 0.00 -2.95 -1.66; Co 1.27 3.22 -1.02; Co -1.27 3.22 -1.02; Co -3.78 -0.90 -1.03; Co 3.78 -0.90 -1.03; Co -2.51 -0.91 -3.10; Co 2.51 -0.91 -3.10; Co 1.25 1.14 -3.79; Co -1.25 1.14 -3.79"}, "saddle of the hop": {"energy_over_the_lowest_site_eV": 0.573, "place": "0.8 Å from a long bridge, in the trough", "nearest_neighbours_A": "1 Co at 1.80, 1 Co at 1.86", "height_over_the_clean_slab's_outermost_atom_A": 0.92, "most_displaced_atom_of_the_slab": "Co, by 0.11 Å", "adatom's_Bader_charge_e": -0.94, "adatom's_Hirshfeld_moment_muB_along_the_top_layer's": 0.23, "change_in_the_work_function_eV": 0.15, "adatom's_rough_share_of_the_motion_along_the_path": 0.89, "atoms_around_the_adatom_A": "O 0.00 0.00 0.00; Co 0.53 -1.46 -0.91; Co -0.82 0.74 -1.49; Co 1.75 0.68 -1.49; Co -2.05 -1.36 -0.89; Co 0.49 2.80 -0.92; Co -0.77 -1.36 -3.01; Co 3.03 -1.39 -0.95; Co -2.06 2.76 -0.94; Co -3.31 0.70 -1.57; Co 1.75 -1.36 -3.02; Co 0.47 0.68 -3.71; Co -0.78 -3.40 -1.56; Co -0.78 2.72 -3.02; Co 1.77 -3.43 -1.56; Co 3.02 2.73 -0.93"}, "other site 1": {"energy_over_the_lowest_site_eV": 0.307, "place": "a long bridge, in the trough", "nearest_neighbours_A": "2 Co at 1.91, 1 Co at 2.08, 1 Co at 2.09", "height_over_the_clean_slab's_outermost_atom_A": 0.75, "most_displaced_atom_of_the_slab": "Co, by 0.10 Å", "adatom's_Bader_charge_e": -1.0, "adatom's_Hirshfeld_moment_muB_along_the_top_layer's": 0.15, "change_in_the_work_function_eV": 0.05, "atoms_around_the_adatom_A": "O 0.00 0.00 0.00; Co 1.36 0.00 -1.34; Co -1.36 0.00 -1.34; Co 0.00 -1.97 -0.69; Co 0.00 1.97 -0.69; Co 2.55 -2.09 -0.76; Co -2.55 -2.09 -0.76; Co 2.55 2.10 -0.76; Co -2.55 2.10 -0.76; Co 0.00 0.00 -3.54; Co -1.25 -2.04 -2.82; Co 1.25 -2.04 -2.82; Co 1.25 2.05 -2.82; Co -1.25 2.05 -2.82; Co 3.78 0.00 -1.39; Co -3.78 0.00 -1.39"}}, "clean_surface": {"work_function_eV": {"RPBE": 4.54, "r²SCAN+rVV10": 4.82}, "top_layer's_d_band_centre_from_the_Fermi_level_eV": {"RPBE": {"Co": -1.37}}, "largest_Hirshfeld_moment_of_an_atom_muB": {"RPBE": 1.88, "r²SCAN+rVV10": 1.96}}, "free_atom": {"moment_muB": {"RPBE": 2.0, "r²SCAN+rVV10": 2.0}}, "run_times": ["r²SCAN+rVV10 relaxation of a bulk metal in the DFT code (2 atoms): 14 s on 8 vCPUs (AMD EPYC).", "r²SCAN+rVV10 relaxation of a clean slab (64 atoms): 392 s on 16 vCPUs (AMD EPYC).", "RPBE relaxation of a bulk metal in the DFT code (2 atoms): 13 s on 8 vCPUs (AMD EPYC).", "RPBE relaxation of a clean slab, 2 runs (64 atoms): 38 to 169 s each on 16 vCPUs (AMD EPYC).", "search for sites and paths on the learned potential PET-MAD-S v1.6.0 (65 atoms): 156 s on 8 vCPUs (Intel Xeon).", "RPBE single points that steer the search in the DFT code, 4 runs (65 atoms): 10 to 18 s each on one H100.", "search for sites and paths on the learned potential PET-MAD-S v1.6.0, corrected to the DFT points so far, 3 runs (65 atoms): 172 to 195 s each on 8 vCPUs (AMD EPYC, Intel Xeon).", "RPBE points that settle a minimum, and its search for lower states, in the DFT code, 2 runs (65 atoms): 33 to 36 s each on one H100.", "RPBE points that settle a saddle, and its search for lower states, in the DFT code (65 atoms): 39 s on one H100.", "RPBE single point of a clean slab, with the search for lower states, in the DFT code (64 atoms): 24 s on one H100.", "RPBE states of a free atom in the DFT code (1 atoms): 16 s on 8 vCPUs (AMD EPYC).", "RPBE single points for the adatom's vibrations in the DFT code, 2 runs (65 atoms): 27 to 41 s each on one H100.", "r²SCAN+rVV10 single point of a clean slab, with the search for lower states, in the DFT code (64 atoms): 1,036 s on 16 vCPUs (AMD EPYC 9755).", "r²SCAN+rVV10 states of a free atom in the DFT code (1 atoms): 51 s on 8 vCPUs (AMD EPYC).", "r²SCAN+rVV10 points that settle a minimum, and its search for lower states, in the DFT code (65 atoms): 69 s on one H100.", "r²SCAN+rVV10 points that settle a saddle, and its search for lower states, in the DFT code (65 atoms): 63 s on one H100."]}